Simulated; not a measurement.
{"formula": "Y5Ni2Pd", "space_group": "I4/mcm", "property": "Bader charges", "method": {"name": "r²SCAN, with Bader's analysis of the density", "program": "our DFT code", "known_error": "In our tests on over 100 crystals, our DFT code's and VASP's mean charges of an element differed by 0.01 e in the median, and by about 0.3 e at most, in perchlorates, where our DFT code's match a calculation with all the electrons."}, "notes": ["A Bader charge is not an oxidation state: in a salt it's usually smaller, and in an alloy it also counts how the atoms share the space.", "Our own script averages the atoms' charges, and gives any maximum of the density on a bond between two like atoms of a non-metal or metalloid to those atoms.", "Electrons between the atoms, as in an electride, count as an atom's unless the density has a maximum there."], "caution": "The crystal's structure or ground state is in some doubt; see the notes after the results.", "structure": {"cell": {"a": 7.474, "c": 13.335}, "sites": [["Y", "4c", 0, 0, 0], ["Y", "16l", 0.1653, 0.6653, 0.1395], ["Ni", "8h", 0.376, 0.876, 0], ["Pd", "4a", 0, 0, 0.25]], "relaxed_in": "r²SCAN", "starting_structure": "a calculated one from the Alexandria database"}, "values": {"mean_charges_e": {"Y": 1.32, "Ni": -2.01, "Pd": -2.51}, "mean_basin_volumes_Å3": {"Y": 19.0, "Ni": 26.4, "Pd": 37.8}, "electrons_outside_the_atoms_per_formula_unit": 0.05}, "ground_state": {"method": "r²SCAN", "program": "our DFT code", "energy_above_hull_meV_per_atom": 29, "magnetic_order": "ferromagnetic", "kind_of_order_is_decided_in_this_method": false}, "notes_on_the_results": {"notes": ["The density has maxima away from the nuclei, whose 0.05 electrons per formula unit belong to no atom.", "The remaining notes are on the crystal's structure and ground state.", "DFT often gives a metal weak moments that the real one lacks, so this one's may not be real."]}, "run_times": {"this_property": ["Our DFT code, r²SCAN single point with Bader charges (16 atoms, 245 k-points, spin-polarised): 60 s on 16 vCPUs (AMD EPYC)."]}}